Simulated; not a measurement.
{"formula": "TiTa3Nb4", "space_group": "P4/mmm", "property": "relaxed structure and formation energy", "method": {"name": "r²SCAN", "program": "dft", "known_error": "On alloys and other crystals with few anions or none in our tests, it missed measured formation enthalpies by 0.05 eV per atom and volumes by 1.5% on average. Its competing phases and elements may have used any of our builds. Put on one zero, their energies agreed within 0.13 meV per atom in nine of ten, but about one magnetic run in fifty ended in another state."}, "notes": ["A learned potential took the relaxation's first steps, and DFT finished it. No distortion of lower symmetry was looked for, except any that an order of spins or orbitals brings, so the crystal may be unstable against one.", "The values with spin–orbit coupling rest on a further run, with no atom moved and the spins started along c. All the others leave it out.", "The hull is built from a list of measured and predicted phases of these elements, in the same method. Most of those were relaxed by a learned potential and then loosely by DFT, which in a few left the potential's cell as it was.", "In our tests the cohesive energies of 22 transition metals missed by 0.4 eV per atom on average, and a compound carries its elements' errors in proportion.", "The states at the Fermi level are averaged over about 0.1 eV.", "A label such as Ta1 counts that element's sites, in the structure's order.", "The formation energy is relative to ω-Ti (lower in r²SCAN than its usual form), bcc Ta and bcc Nb.", "Our list of phases has no other structure of this formula, so none was compared.", "r²SCAN can give a metal moments that are too large, or that the real one lacks, and can choose the wrong order."], "structure": {"cell": {"a": 4.671, "c": 6.588}, "sites": [["Ti", "1a", 0, 0, 0], ["Ta", "1b", 0, 0, 0.5], ["Ta", "1c", 0.5, 0.5, 0], ["Ta", "1d", 0.5, 0.5, 0.5], ["Nb", "4i", 0, 0.5, 0.2518]], "relaxed_in": "r²SCAN", "before_relaxation": {"source": "a calculated one from the Alexandria database", "space_group": "P4/mmm", "cell": {"a": 4.677, "c": 6.62}, "sites": [["Ti", "1a", 0, 0, 0], ["Ta", "1b", 0, 0, 0.5], ["Ta", "1c", 0.5, 0.5, 0], ["Ta", "1d", 0.5, 0.5, 0.5], ["Nb", "4i", 0, 0.5, 0.2514]]}}, "values": {"formation_energy_eV_per_atom": 0.028, "energy_above_hull_meV_per_atom": 33, "cohesive_energy_eV_per_atom": 6.76, "band_gap_eV": 0.0, "states_at_fermi_level_per_eV_per_atom": 1.47, "unenhanced_sommerfeld_coefficient_mJ_per_K2_per_mol_of_atoms": 3.47, "density_g_per_cm3": 11.12, "volume_Å3_per_atom": 17.97, "magnetic_order": "ferromagnetic", "kind_of_order_is_decided_in_this_method": true, "net_moment_μB_per_formula_unit": 1.23, "formation_energy_with_spin_orbit_eV_per_atom": 0.026, "band_gap_with_spin_orbit_eV": 0.0, "states_at_fermi_level_with_spin_orbit_per_eV_per_atom": 1.46, "dimensions_of_bonding": 3, "is_polar": false, "nearest_neighbours_Å": {"Ta–Nb": 2.85, "Ti–Nb": 2.86}, "neighbours": {"Ti": "8 Nb at 2.86 Å and 6 Ta (2 at 3.29 and 4 at 3.30 Å)", "Ta1": "8 Nb at 2.85 Å, 2 Ti at 3.29 Å and 4 Ta at 3.30 Å", "Ta2": "8 Nb at 2.86 Å, 2 Ta at 3.29 Å and 4 Ti at 3.30 Å", "Ta3": "8 Nb at 2.85 Å and 6 Ta (2 at 3.29 and 4 at 3.30 Å)", "Nb": "6 Ta (4 at 2.85 and 2 at 2.86 Å), 2 Ti at 2.86 Å and 6 Nb (1 at 3.27, 4 at 3.30 and 1 at 3.32 Å)"}, "lowest_mixture_of_other_formulas": [{"formula": "Ta2Nb3", "space_group": "C2/m", "share_of_atoms": 0.833, "formation_energy_eV_per_atom": -0.005, "structure_is_by_analogy": true}, {"formula": "Ti", "share_of_atoms": 0.125}, {"formula": "Ta", "space_group": "P-42_1m", "share_of_atoms": 0.042, "formation_energy_eV_per_atom": -0.01, "lies_below_the_elements_reference": true, "structure_is_from": "the Materials Project"}], "energy_above_that_mixture_meV_per_atom": 33}, "notes_on_the_results": {"notes": ["The relaxed crystal is itself among the listed phases, one from Alexandria."]}, "run_times": {"relaxation_and_ground_state": ["The learned potential PET-MAD, first guess at the structure, which DFT may not use (8 atoms): 15 s on 4 vCPUs (AMD EPYC).", "r²SCAN single point, 9 runs: from 7 s (8 atoms, 216 k-points, light settings) to 35 s (16 atoms, 108 k-points, spin-polarised, light settings) on 4 vCPUs (AMD EPYC), summing to 3.4 min.", "r²SCAN single point, 5 runs (spin-polarised): from 11 s (16 atoms, 128 k-points, light settings) to 78 s (32 atoms, 192 k-points) on 16 vCPUs, summing to 2.8 min.", "r²SCAN relaxation, 2 runs (8 atoms, spin-polarised, 4 steps): 12 s (256 k-points) and 16 s (640 k-points) on 16 vCPUs.", "r²SCAN single point with band energies (8 atoms, 768 k-points, bands at 157 k-points, spin-polarised): 12 s on 16 vCPUs (AMD EPYC).", "r²SCAN single point with density of states (8 atoms, 180 k-points, 1,440-point k-mesh for the density of states, spin-polarised): 12 s on 16 vCPUs (AMD EPYC).", "r²SCAN+SOC single point with density of states (8 atoms, 180 k-points, 1,440-point k-mesh for the density of states): 30 s on 16 vCPUs (AMD EPYC).", "Together these used 81 vCPU-minutes."]}}